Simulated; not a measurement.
{"reaction": "VCl → V + Cl", "what": "Loss of Cl from vanadium monochloride as a radical, in the gas", "about": "Each species is calculated as one uncharged molecule in vacuum, in its lowest form found, whatever its form in a real solid, liquid or vapour. Molecules are chosen to fill series, and some have never been made.", "series": ["Loss of Cl from MCl as a radical, in the gas", "Loss of X from VX as a radical, in the gas", "Loss of Cl from VClₙ as a radical, in the gas"], "method": {"program": "The DFT code, in Gaussian basis sets, with all electrons and scalar relativity (X2C).", "structures": "Shapes, conformers and spins were searched with the learned potential OrbMol-v2. The lowest few of each spin were then relaxed in PBE0-D3(BJ), which also gave the harmonic vibrations. That used x2c-TZVPPall on C and H, and the energies' basis on other atoms.", "energies": "Single points on those structures, each with a search for lower electronic states, in x2c-TZVPPall (quadruple zeta from K on) with added diffuse functions, and with no counterpoise correction. Open shells are unrestricted, and so is a singlet where that lowers it. Each species has the spin that is lowest in ωB97M-V, which is the main method. ωB97M(2) is a double hybrid. Its second-order term can fail badly for a partly filled d shell, above all in the first row.", "CCSD(T)": "On restricted Hartree–Fock orbitals, in x2c-TZVPPall, plus MP2's change on going to x2c-QZVPPall with added diffuse functions. Hf to Hg instead have cc-pwCVTZ-PP and cc-pwCVQZ-PP, with core potentials. The valence is correlated, with any shells just under it, and the rest is frozen. It isn't extrapolated to a complete basis.", "thermal_terms": "An ideal gas at 1 bar, of rigid rotors with PBE0-D3(BJ)'s unscaled harmonic vibrations. The entropy of modes under about 100 cm⁻¹ is damped by Grimme's formula. Only one conformer counts, so entropies and free energies of floppy molecules are rough. All the methods share these terms, and the spin–orbit shift.", "charges_and_bond_orders": "Intrinsic charges and spin populations come from the DFT code's own form of intrinsic atomic orbitals, and bond orders are Wiberg–Mayer indices in similar orbitals.", "spin_orbit_coupling": "Only degenerate radicals' first-order lowering is counted, from their PBE0 orbitals, or for a free atom from the DFT code's built-in PBE atom."}, "check_against_measurements": "On 30 measured transition metals' bond enthalpies (nearly all to F, Cl or methyl, and none of them to Zr or Hf), ωB97M-V is off by a mean of 18 kJ/mol (4.8%), and passes the marks that were set beforehand. Its changes between like molecules are 23% off, and 47 of the 49 clear ones have the right sign. The other methods' mean errors are PBE0-D3(BJ) 3.7%, r²SCAN-D4 6.2%, ωB97M(2) 5.3%, CCSD(T) 3.8% on 25. CCSD(T)'s leaves out 1 case with a free Cu atom or opposed spins, withheld by a rule made after this check showed that such values can be far off.", "check_of_the_search": "Of 139 random reactions that were searched again, with 2.5 times the effort and other random starts, 0 of 263 species and 2 of 32 saddles came out over 4 kJ/mol lower. The largest fall in a barrier was 41 kJ/mol (13%). The reaction enthalpies moved by a mean of 0.1 kJ/mol (0.04%). That leaves out 1 whose repeat hadn't ended.", "doubts": ["Some of these results are doubtful; see the notes after them."], "products_less_reactants": {"enthalpy_at_298_K_kJ_per_mol": {"ωB97M-V": 418.7, "PBE0-D3(BJ)": 457.5, "r²SCAN-D4": 481.0, "ωB97M(2)": 413.8, "CCSD(T)": 402.0}, "agreement": "The 5 values agree on its sign. They span 79 kJ/mol, or 19% of ωB97M-V's.", "its_parts_kJ_per_mol": {"ωB97M-V electronic energy": 423.9, "spin–orbit shift": -6.6, "PBE0-D3(BJ) zero-point energy": -2.4, "heating to 298 K": 3.8}, "PBE0-D3(BJ)_entropy_at_298_K_J_per_mol_K": 92, "ωB97M-V_Gibbs_energy_at_1_bar_kJ_per_mol": {"298 K": 391, "500 K": 372, "700 K": 352}, "D3(BJ)_dispersion's_part_of_PBE0's_value_kJ_per_mol": 3.5}, "the_broken_bond_in_PBE0-D3(BJ)": {"ligand": "Cl", "distances_Å": {"V–Cl": 2.205}, "bond_order": 0.83, "relaxed_force_constant_N_per_m": 194, "ligand's_intrinsic_charge_e": -0.55, "ligand's_Bader_charge_e": -0.69, "electronic_energy_to_part_the_unrelaxed_fragments_kJ_per_mol": 461, "their_relaxation_afterwards_kJ_per_mol": {"the rest": 0, "the ligand": 0}}, "ceilings_on_the_rate": {"method": "A rough ceiling, as no path was searched: the equilibrium constant, times the rate at which the two products would rejoin if every collision of hard spheres 5 Å across did so, and at most kT/h. A barrier to rejoining, a change of spin or the need to line up makes the real rate lower, perhaps by powers of ten. It's the forward rate alone, in the high-pressure limit, so a small molecule at a reactor's pressure can be far slower, and a surface far faster. The rates aren't checked against measurements, and an error of 10 kJ/mol changes one 8-fold at 300 °C. The methods share their entropies, whose error can be tenfold too, and isn't in the spread.", "200 °C": {"log10_of_the_rate_per_s": {"ωB97M-V": -31.4, "PBE0-D3(BJ)": -35.7, "r²SCAN-D4": -38.3, "ωB97M(2)": -30.9, "CCSD(T)": -29.6}, "spread_across_methods_in_powers_of_ten": 8.7, "in_ωB97M-V": {"set_by": "the products' parting", "ΔH_kJ_per_mol": 421, "log10_of_the_prefactor_of_exp(−ΔH/RT)_per_s": 15.0}}, "300 °C": {"log10_of_the_rate_per_s": {"ωB97M-V": -23.4, "PBE0-D3(BJ)": -26.9, "r²SCAN-D4": -29.0, "ωB97M(2)": -22.9, "CCSD(T)": -21.8}, "spread_across_methods_in_powers_of_ten": 7.2, "in_ωB97M-V": {"set_by": "the products' parting", "ΔH_kJ_per_mol": 422, "log10_of_the_prefactor_of_exp(−ΔH/RT)_per_s": 15.0}}, "400 °C": {"log10_of_the_rate_per_s": {"ωB97M-V": -17.7, "PBE0-D3(BJ)": -20.7, "r²SCAN-D4": -22.5, "ωB97M(2)": -17.3, "CCSD(T)": -16.4}, "spread_across_methods_in_powers_of_ten": 6.1, "in_ωB97M-V": {"set_by": "the products' parting", "ΔH_kJ_per_mol": 422, "log10_of_the_prefactor_of_exp(−ΔH/RT)_per_s": 15.1}}}, "species": [{"species": "VCl", "name": "vanadium monochloride", "formula": "ClV", "spin": "quintet", "⟨S²⟩_in_ωB97M-V": 6.007, "spins_tried": ["singlet", "triplet", "quintet"], "electronic_energies_of_other_low_spins_over_this_one_kJ_per_mol": {"broken-symmetry triplet (a mixture of spins, with ⟨S²⟩ = 2.86 in ωB97M-V)": {"ωB97M-V": 51.6, "PBE0-D3(BJ)": 78.4, "r²SCAN-D4": 82.4, "ωB97M(2)": 56.6}}, "starts_relaxed": {"by the learned potential": 22, "by DFT, until clearly higher": 3}, "in_PBE0-D3(BJ)": {"bonds_to_the_centre": [{"ligand": "Cl", "count": 1, "distances_Å": {"V–Cl": 2.205}, "bond_order": 0.83, "relaxed_force_constant_N_per_m": 194, "ligand's_intrinsic_charge_e": -0.55}], "centre's_charge_e": {"intrinsic": 0.55, "Bader": 0.69}, "centre's_intrinsic_spin_population": 4.03, "dipole_moment_D": 4.4, "highest_filled_level_eV": -5.43, "orbital_gap_eV": 3.07, "zero_point_energy_kJ_per_mol": 2.4, "entropy_at_298_K_J_per_mol_K": 255, "strongest_harmonic_infrared_bands_[cm⁻¹,km/mol]": [[396, 52]], "atoms_Å": "V 0.000 0.000 0.000; Cl -0.074 0.767 2.067"}}, {"species": "V", "name": "vanadium atom", "formula": "V", "spin": "quartet", "⟨S²⟩_in_ωB97M-V": 3.753, "spins_tried": ["doublet", "quartet", "sextet"], "electronic_energies_of_other_low_spins_over_this_one_kJ_per_mol": {"sextet": {"ωB97M-V": 9.8, "PBE0-D3(BJ)": -41.3, "r²SCAN-D4": -51.1, "ωB97M(2)": 23.9}}, "in_PBE0-D3(BJ)": {"centre's_intrinsic_spin_population": 3.0, "dipole_moment_D": 0.0, "highest_filled_level_eV": -4.8, "orbital_gap_eV": 1.95, "zero_point_energy_kJ_per_mol": 0.0, "entropy_at_298_K_J_per_mol_K": 182, "atoms_Å": "V 0.000 0.000 0.000"}}, {"species": "Cl", "name": "chlorine atom", "formula": "Cl", "smiles": "[Cl]", "spin": "doublet", "⟨S²⟩_in_ωB97M-V": 0.752}], "notes_on_the_results": {"doubts": ["The methods disagree on the spin of V: the sextet is lower in PBE0-D3(BJ) and r²SCAN-D4. Every value is for the quartet.", "CCSD(T) is unsure for VCl, whose T1 diagnostic is 0.054."]}, "run_times": ["search over shapes, conformers and spins, with the learned potential OrbMol-v2 (2 atoms): 9 s on 4 vCPUs (AMD EPYC).", "PBE0-D3(BJ) relaxations and vibrations, in the DFT code, 3 runs (1 to 2 atoms): 5 to 154 s each on 4 vCPUs (AMD EPYC, Intel Xeon).", "single points in four functionals, with PBE0's charges and bond orders, in the DFT code, 5 runs (1 to 2 atoms): 7 to 71 s each on 4 vCPUs (AMD EPYC, Intel Xeon).", "CCSD(T) in a triple-zeta basis, and MP2 in a quadruple-zeta one, in the DFT code, 3 runs (1 to 2 atoms): 4 to 25 s each on 4 vCPUs (AMD EPYC).", "PBE0-D3(BJ) single points of the two unrelaxed fragments, in the DFT code (1 atoms): 12 s on 4 vCPUs (AMD EPYC)."]}